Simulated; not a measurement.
{"formula": "Pd12Au3Sb", "space_group": "P4/mmm", "property": "plasma frequency and Fermi velocity", "method": {"name": "r²SCAN", "program": "The DFT code and BoltzTraP2 26.3.1", "known_error": "In our tests on 28 metals, its plasma frequencies missed the measured ones by 13% in the median and were mostly too high, most of all in the magnets Fe and FeSn, at 1.7 and 2.6 times the measured."}, "notes": ["BoltzTraP2 interpolated the bands from 9537 irreducible k-points. The sums over the Fermi surface are at 300 K, without spin–orbit coupling. The plasma frequency is Drude's, unscreened. All electrons are taken to have one mean free path λ, which isn't calculated. Correlations that make electrons heavier are left out.", "These are the figures of the magnetic order that is given, and can change much with that order."], "caution": "The crystal's structure or ground state is in some doubt; see the notes after the results.", "structure": {"cell": {"a": 4.007, "c": 15.634}, "sites": [["Pd", "1a", 0, 0, 0], ["Pd", "1b", 0, 0, 0.5], ["Pd", "2g", 0, 0, 0.2491], ["Pd", "4i", 0, 0.5, 0.1245], ["Pd", "4i", 0, 0.5, 0.376], ["Au", "1c", 0.5, 0.5, 0], ["Au", "2h", 0.5, 0.5, 0.2493], ["Sb", "1d", 0.5, 0.5, 0.5]], "relaxed_in": "r²SCAN", "starting_structure": "a calculated one from the Alexandria database"}, "values": {"plasma_frequency_eV": 4.15, "rms_fermi_velocity_1e5_m_per_s": 3.24, "resistivity_times_mean_free_path_1e-16_ohm_m2": 11.4, "lowest_plasma_frequency_eV": 3.97, "highest_plasma_frequency_eV": 4.23, "resistivity_times_mean_free_path_along_best_axis_1e-16_ohm_m2": 11.1, "resistivity_times_mean_free_path_along_worst_axis_1e-16_ohm_m2": 12.2, "spin_polarisation_of_current_percent": 1}, "ground_state": {"method": "r²SCAN", "program": "dft", "energy_above_hull_meV_per_atom": 17, "magnetic_order": "ferromagnetic", "kind_of_order_is_decided_in_this_method": false}, "notes_on_the_results": {"notes": ["The plasma frequency is 4.23 eV in the ab plane and 3.97 along c, with a root mean square of 4.15.", "The resistivity times λ is 11.1 × 10⁻¹⁶ Ω m² in the ab plane and 12.2 along c, with a harmonic mean of 11.4.", "The mean plasma frequency is 2.94 eV for the majority spin and 2.92 eV for the minority spin, which add in squares. In these sums the two spins have 0.42 and 0.56 states per eV and atom, with root-mean-square velocities of 3.51 and 3.02 × 10⁵ m/s. With one relaxation time, the current's spin polarisation is 1%, in favour of the majority spin.", "The remaining notes are on the crystal's structure and ground state.", "The magnetic order is undecided, since the lowest states are too close to rank with confidence. DFT often gives a metal weak moments that the real one lacks, so this one's may not be real."]}, "run_times": {"this_property": ["r²SCAN single point with band energies, 70 runs (16 atoms, 864 k-points, spin-polarised): from 48 s (bands at 44 k-points) to 3.4 min (bands at 90 k-points) on 16 vCPUs, summing to 1.7 h.", "BoltzTraP2, band interpolation and Boltzmann transport, 5 runs (16 atoms): from 6 s (32 bands, 44 irreducible k-points) to 24 s (34 bands, 1,356 irreducible k-points) on 4 vCPUs (Intel Xeon), summing to 59 s.", "BoltzTraP2, band interpolation and Boltzmann transport, 2 runs (16 atoms, 34 bands): 82 s (3,588 irreducible k-points) and 8.3 min (9,537 irreducible k-points) on 32 vCPUs (Intel Xeon).", "Together these used 32 vCPU-hours."]}}